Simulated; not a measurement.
{"formula": "SrRh2IrGa4", "space_group": "R-3m", "property": "plasma frequency and Fermi velocity", "method": {"name": "r²SCAN", "program": "The DFT code and BoltzTraP2 26.3.1", "known_error": "In our tests on 28 metals, its plasma frequencies missed the measured ones by 13% in the median and were mostly too high, most of all in the magnets Fe and FeSn, at 1.7 and 2.6 times the measured."}, "notes": ["BoltzTraP2 interpolated the bands from 169 irreducible k-points. The sums over the Fermi surface are at 300 K, without spin–orbit coupling. The plasma frequency is Drude's, unscreened. All electrons are taken to have one mean free path λ, which isn't calculated. Correlations that make electrons heavier are left out."], "structure": {"cell": {"a": 4.207, "c": 27.956}, "sites": [["Sr", "3a", 0, 0, 0], ["Rh", "6c", 0, 0, 0.2298], ["Ir", "3b", 0, 0, 0.5], ["Ga", "6c", 0, 0, 0.1334], ["Ga", "6c", 0, 0, 0.4084]], "relaxed_in": "r²SCAN", "starting_structure": "a calculated one from the Alexandria database"}, "values": {"plasma_frequency_eV": 3.91, "rms_fermi_velocity_1e5_m_per_s": 5.01, "resistivity_times_mean_free_path_1e-16_ohm_m2": 18.5, "lowest_plasma_frequency_eV": 1.35, "highest_plasma_frequency_eV": 4.7, "resistivity_times_mean_free_path_along_best_axis_1e-16_ohm_m2": 13.1, "resistivity_times_mean_free_path_along_worst_axis_1e-16_ohm_m2": 111}, "ground_state": {"method": "r²SCAN", "program": "dft", "energy_above_hull_meV_per_atom": 88, "magnetic_order": "none"}, "notes_on_the_results": {"notes": ["The plasma frequency is 4.70 eV in the ab plane and 1.35 along c, with a root mean square of 3.91. On their own k-mesh, these sums have 0.42 states per eV and atom at the Fermi level.", "The resistivity times λ is 13.1 × 10⁻¹⁶ Ω m² in the ab plane and 111 along c, with a harmonic mean of 18.5."]}, "run_times": {"this_property": ["r²SCAN single point with band energies (8 atoms, 392 k-points, bands at 66 k-points): 31 s on 4 vCPUs (Intel Xeon).", "r²SCAN single point with band energies, 2 runs (8 atoms, 392 k-points): 11 s (bands at 169 k-points) and 18 s (bands at 320 k-points) on 16 vCPUs (Intel Xeon).", "BoltzTraP2, band interpolation and Boltzmann transport, 2 runs (8 atoms, 5 bands): 5 s (169 irreducible k-points) and 6 s (66 irreducible k-points) on 4 vCPUs (AMD EPYC).", "Together these used 11 vCPU-minutes."]}}